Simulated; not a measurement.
{"what": "Decomposition of NbF5 in the gas", "formula": "NbF5", "about": "The first step by which one uncharged molecule falls into two, in the gas, which competes with atomic layer deposition. Routes of several steps, chains of radicals, reactions between molecules and those on surfaces weren't searched, and any of them can be far faster. The molecule is a precursor, a co-reactant or a possible by-product of a cycle that deposits a conductor, and may never have been made. Formulas show which atoms are joined, and no multiple bonds.", "method": {"program": "The DFT code, in Gaussian basis sets, with all electrons and scalar relativity (X2C), but for the values that are marked as in plane waves.", "search": "The learned potential OrbMol-v2 searched each species' shapes, conformers and spins. It also ranked the breaking of every bond outside a ring, and the usual eliminations, in which an atom or group moves through a ring of up to six to another that then leaves. It sought the saddles of up to six with low products. DFT followed the loss of each ligand from a metal, and what the potential found likeliest of the rest. Retro-ene steps, those that break two bonds of a ring, and most within one alkyl group weren't searched.", "structures": "The lowest few forms of each low spin, and the saddles, were relaxed in PBE0-D3(BJ), which also gave the harmonic vibrations. That used x2c-TZVPPall on C and H, and the energies' basis on other atoms.", "energies": "Single points on those structures, each with a search for lower electronic states, in x2c-TZVPPall (quadruple zeta from K on) with added diffuse functions, and with no counterpoise correction. Open shells are unrestricted, and so is a singlet where that lowers it. Each species has the spin that is lowest in ωB97M-V, which is the main method, and a saddle has the molecule's. ωB97M(2) is a double hybrid, which can fail badly for a partly filled d shell.", "CCSD(T)": "On restricted Hartree–Fock orbitals, in x2c-TZVPPall, plus MP2's change on going to x2c-QZVPPall with added diffuse functions. Hf to Hg instead have cc-pwCVTZ-PP and cc-pwCVQZ-PP, with core potentials. The valence is correlated, with any shells just under it. It isn't extrapolated to a complete basis.", "plane_waves": "Four functionals that are used on metals' surfaces are shown for comparison, and enter no rate. They are PAW single points on the same structures and spins, with 10 Å or more between periodic images, and cutoffs centred on 510 or 570 eV. RPBE has no dispersion, and optB88-vdW is close kin to rev-vdW-DF2, so their agreement shows little.", "thermal_terms": "An ideal gas of rigid rotors with unscaled harmonic vibrations, in one conformer. The entropy of modes under about 100 cm⁻¹ is damped by Grimme's formula. All the methods share these terms, and the spin–orbit shift.", "charges_and_bond_orders": "Intrinsic charges come from the DFT code's own form of intrinsic atomic orbitals, and bond orders are Wiberg–Mayer indices in similar orbitals.", "rates": "A channel with a saddle has transition-state theory's rate, with no tunnelling. One without is a rough ceiling, as no path was calculated: the equilibrium constant, times the rate at which its products would rejoin at every collision of hard spheres 5 Å across. That ceiling and kT/h cap every channel. A barrier to rejoining, a change of spin or the need to line up can make the real rate lower by powers of ten. Each is then slowed to 100 Pa of N2 by Lindemann and Hinshelwood's formula, with strong collisions and harmonic states. They're forward rates alone, and an error of 10 kJ/mol changes one 8-fold at 300 °C. The shared entropies' error can be tenfold too, and isn't in the spread."}, "check_against_measurements": "On 30 measured transition metals' bond enthalpies (nearly all to F, Cl or methyl, and none of them to Zr or Hf), ωB97M-V is off by a mean of 18 kJ/mol (4.8%), and passes the marks that were set beforehand. On 19 measured enthalpies of splitting dimers (halides of Li, Na, K, Al, Ga, In, Sn and Fe, and Al2Me6), ωB97M-V is off by a mean of 5 kJ/mol (3.1%), and passes the marks that were set beforehand. Its cases on iron's chlorides hadn't all given a value. Those had too few cases like this molecule's fastest channel to check it. Against 5 measured rates of silanes' and aluminium alkyls' eliminations at high pressure, the rates were off by a mean factor of 18.1 in ωB97M-V, 19.8 in PBE0-D3(BJ) and 86.0 in r²SCAN-D4. As free-energy barriers, in ωB97M-V, 8 differences between them of over 0.2 eV (0.68 on average) were 29% off, and 100% had the right sign. So ωB97M-V missed our pass mark (tenfold, with differences under 50% off and 85% right in sign). No transition metal's rate was checked, nor the slowing at low pressure.", "searched": {"starts_of_the_molecule": 20, "channels_ranked_by_the_learned_potential": 2, "saddles_sought": 0, "saddles_that_it_found": 0}, "doubts": ["Some of these results are doubtful; see the notes after them."], "channels": [{"reaction": "NbF5 → NbF4 + F", "how": "a ligand leaves the metal", "products_less_the_molecule": {"enthalpy_at_298_K_kJ_per_mol": {"ωB97M-V": 509.4, "PBE0-D3(BJ)": 503.9, "r²SCAN-D4": 535.6, "ωB97M(2)": 515.5, "CCSD(T)": 511.7}, "agreement": "They agree on its sign, and span 32 kJ/mol, or 6% of ωB97M-V's.", "the_same_in_plane_waves": {"rev-vdW-DF2": 561.7, "r²SCAN+rVV10": 541.0, "optB88-vdW": 555.5, "RPBE": 513.3}, "spin–orbit_shift_within_those_kJ_per_mol (self-consistent two-component PBE0's)": -1.9, "PBE0-D3(BJ)_entropy_at_298_K_and_1_bar_J_per_mol_K": 151}, "ceiling_on_the_forward_rate_at_300_°C": {"log10_per_s_in_100_Pa_of_N2": {"ωB97M-V": -28.5, "PBE0-D3(BJ)": -28.0, "r²SCAN-D4": -30.9, "ωB97M(2)": -29.1, "CCSD(T)": -28.7}, "in_ωB97M-V": {"at_high_pressure": {"log10_per_s": -28.5, "Arrhenius_energy_kJ_per_mol": 509, "log10_of_the_prefactor_per_s": 17.9}, "log10_of_the_share_of_10_Pa_of_this_reactant_that_this_step_alone_would_split_at_equilibrium": -17.2}}}], "oligomers": {"Nb2F10 → 2 NbF5": {"enthalpy_at_298_K_kJ_per_mol": {"ωB97M-V": 93.3, "PBE0-D3(BJ)": 72.0, "r²SCAN-D4": 86.5, "ωB97M(2)": 97.3, "CCSD(T)": 104.3}, "agreement": "They agree on its sign, and span 32 kJ/mol, or 35% of ωB97M-V's.", "the_same_in_plane_waves": {"rev-vdW-DF2": 67.6, "r²SCAN+rVV10": 94.9, "optB88-vdW": 76.8, "RPBE": 10.9}, "spin–orbit_shift_within_those_kJ_per_mol (self-consistent two-component PBE0's)": -0.1, "PBE0-D3(BJ)_entropy_at_298_K_and_1_bar_J_per_mol_K": 173}, "Nb3F15 → 3 NbF5": {"enthalpy_at_298_K_kJ_per_mol": {"ωB97M-V": 188.5, "PBE0-D3(BJ)": 158.0, "r²SCAN-D4": 174.3, "ωB97M(2)": 193.4, "CCSD(T)": 208.9}, "agreement": "They agree on its sign, and span 51 kJ/mol, or 27% of ωB97M-V's.", "the_same_in_plane_waves": {"rev-vdW-DF2": 142.6, "r²SCAN+rVV10": 188.5, "optB88-vdW": 161.3, "RPBE": 46.0}, "spin–orbit_shift_within_those_kJ_per_mol (self-consistent two-component PBE0's)": -0.2, "PBE0-D3(BJ)_entropy_at_298_K_and_1_bar_J_per_mol_K": 338}, "log10_of_the_share_of_formula_units_that_are_single_in_10_Pa": {"100 °C": {"ωB97M-V": -0.6, "PBE0-D3(BJ)": 0.0, "r²SCAN-D4": -0.1, "ωB97M(2)": -0.8, "CCSD(T)": -1.6}, "200 °C": {"ωB97M-V": 0.0, "PBE0-D3(BJ)": 0.0, "r²SCAN-D4": 0.0, "ωB97M(2)": 0.0, "CCSD(T)": 0.0}, "300 °C": {"ωB97M-V": 0.0, "PBE0-D3(BJ)": 0.0, "r²SCAN-D4": 0.0, "ωB97M(2)": 0.0, "CCSD(T)": 0.0}, "400 °C": {"ωB97M-V": 0.0, "PBE0-D3(BJ)": 0.0, "r²SCAN-D4": 0.0, "ωB97M(2)": 0.0, "CCSD(T)": 0.0}}}, "these_channels_together": {"conditions": "10 Pa of the vapour in 100 Pa of N2. In ωB97M-V at 300 °C the fastest is NbF5 → NbF4 + F, which has only a ceiling. Each channel is weighted by the share of the formula units that are in its reactant.", "fastest_of_them_at_300_°C": "the same in every method", "log10_of_the_ceiling_on_the_forward_rate_per_s": {"100 °C": {"ωB97M-V": -54.0, "PBE0-D3(BJ)": -52.6, "r²SCAN-D4": -57.1, "ωB97M(2)": -55.1, "CCSD(T)": -55.3}, "200 °C": {"ωB97M-V": -38.3, "PBE0-D3(BJ)": -37.7, "r²SCAN-D4": -41.2, "ωB97M(2)": -39.0, "CCSD(T)": -38.6}, "300 °C": {"ωB97M-V": -28.5, "PBE0-D3(BJ)": -28.0, "r²SCAN-D4": -30.9, "ωB97M(2)": -29.1, "CCSD(T)": -28.7}, "400 °C": {"ωB97M-V": -21.6, "PBE0-D3(BJ)": -21.2, "r²SCAN-D4": -23.7, "ωB97M(2)": -22.1, "CCSD(T)": -21.8}}, "spread_across_methods_in_powers_of_ten": {"100 °C": 4.5, "200 °C": 3.5, "300 °C": 2.9, "400 °C": 2.4}, "°C_at_which_the_ceiling_on_the_forward_rate_reaches_0.01_per_s": {"ωB97M-V": "over 800", "PBE0-D3(BJ)": "over 800", "r²SCAN-D4": "over 800", "ωB97M(2)": "over 800", "CCSD(T)": "over 800"}, "°C_at_which_NbF5 → NbF4 + F_alone_would_split_1%_of_10_Pa_of_its_reactant_at_equilibrium": {"ωB97M-V": "over 800", "PBE0-D3(BJ)": "over 800", "r²SCAN-D4": "over 800", "ωB97M(2)": "over 800", "CCSD(T)": "over 800"}}, "species": [{"species": "NbF5", "spin_in_ωB97M-V": "singlet", "in_PBE0-D3(BJ)": {"ligands": [{"ligand": "F", "count": 3, "distances_Å": {"Nb–F": [1.83]}, "summed_bond_order": 0.88, "intrinsic_charge_e": -0.42}, {"ligand": "F", "count": 2, "distances_Å": {"Nb–F": [1.863]}, "summed_bond_order": 0.81, "intrinsic_charge_e": -0.47}], "centre's_charge_e": {"intrinsic": 2.21, "Bader": 3.12}, "dipole_moment_D": 0.01, "highest_filled_level_eV": -12.27, "orbital_gap_eV": 8.92, "zero_point_energy_kJ_per_mol": 29.9, "entropy_at_298_K_J_per_mol_K": 344, "atoms_Å": "Nb 0.000 0.000 0.000; F 0.076 0.898 1.593; F -0.541 -1.748 -0.041; F -1.764 0.554 -0.228; F 1.766 -0.550 0.226; F 0.465 0.849 -1.553"}}, {"species": "Nb2F10", "spin_in_ωB97M-V": "singlet", "in_PBE0-D3(BJ)": {"ligands": [{"ligand": "F, bridging", "count": 2, "distances_Å": {"Nb–F": [2.09, 2.09]}, "summed_bond_order": 0.72, "intrinsic_charge_e": -0.53}, {"ligand": "F", "count": 4, "distances_Å": {"Nb–F": [1.821]}, "summed_bond_order": 0.92, "intrinsic_charge_e": -0.4}, {"ligand": "F", "count": 4, "distances_Å": {"Nb–F": [1.848]}, "summed_bond_order": 0.85, "intrinsic_charge_e": -0.44}], "distances_from_the_first_centre_to_the_others_Å": [3.412], "first_centre's_charge_e": {"intrinsic": 2.19, "Bader": 3.16}, "atoms_Å": "Nb 0.000 0.000 0.000; F -1.762 0.891 -0.684; F 1.206 -1.166 0.710; F 1.016 1.441 -0.457; F -0.526 0.692 1.631; F 0.031 -0.753 -1.687; Nb -3.365 -0.417 -0.383; F -1.602 -1.308 0.301; F -3.396 0.336 1.304; F -4.381 -1.858 0.074; F -4.570 0.749 -1.093; F -2.839 -1.109 -2.014"}}, {"species": "Nb3F15", "spin_in_ωB97M-V": "singlet", "in_PBE0-D3(BJ)": {"ligands": [{"ligand": "F", "count": 6, "distances_Å": {"Nb–F": [1.845]}, "summed_bond_order": 0.85, "intrinsic_charge_e": -0.43}, {"ligand": "F", "count": 6, "distances_Å": {"Nb–F": [1.822]}, "summed_bond_order": 0.92, "intrinsic_charge_e": -0.4}, {"ligand": "F, bridging", "count": 3, "distances_Å": {"Nb–F": [2.074, 2.074]}, "summed_bond_order": 0.7, "intrinsic_charge_e": -0.53}], "distances_from_the_first_centre_to_the_others_Å": [4.07, 4.07], "first_centre's_charge_e": {"intrinsic": 2.2, "Bader": 3.17}, "atoms_Å": "Nb 0.000 0.000 0.000; F 0.850 1.637 -0.060; F 0.365 -0.370 1.746; F 1.889 -0.680 -0.524; F -0.476 -1.714 -0.492; F -1.692 0.642 0.212; Nb 3.480 -1.151 -1.768; F 4.433 -1.707 -0.317; F 2.509 -2.703 -2.001; F 2.184 -0.459 -3.232; F 3.830 0.651 -1.582; F 4.731 -1.483 -3.051; Nb 0.446 0.346 -4.030; F 1.241 1.928 -3.510; F 1.189 0.267 -5.692; F -0.150 0.323 -2.044; F -1.166 1.056 -4.493; F -0.103 -1.414 -3.952"}}, {"species": "NbF4", "spin_in_ωB97M-V": "doublet", "spins_relaxed_in_DFT": ["doublet"], "in_PBE0-D3(BJ)": {"ligands": [{"ligand": "F", "count": 4, "distances_Å": {"Nb–F": [1.856]}, "summed_bond_order": 0.85, "intrinsic_charge_e": -0.47}], "centre's_charge_e": {"intrinsic": 1.89, "Bader": 2.62}, "atoms_Å": "Nb 0.000 0.000 0.000; F -0.078 0.655 1.735; F 1.335 1.085 -0.698; F -1.242 0.085 -1.377; F -0.014 -1.825 0.340"}}, {"species": "F", "spin_in_ωB97M-V": "doublet"}], "relaxed_again_in_plane_waves": {"method": "From the same search, relaxed in rev-vdW-DF2 with the spin held, and with vibrations by finite differences. Its entropy is harmonic, at 1 bar, with softer modes raised to 50 cm⁻¹.", "species": [{"species": "NbF5", "in_rev-vdW-DF2": {"spin": "singlet", "entropy_at_298_K_J_per_mol_K": 350, "wavenumbers_cm⁻¹_(imaginary_as_negative)": "95 96 210 210 242 266 268 607 678 694 711 711"}}, {"species": "Nb2F10", "in_rev-vdW-DF2": {"spin": "singlet", "entropy_at_298_K_J_per_mol_K": 537, "wavenumbers_cm⁻¹_(imaginary_as_negative)": "38 52 72 74 109 140 142 156 158 174 181 207 230 238 239 252 273 306 351 359 433 457 652 654 678 698 700 711 716 717", "unsettled_with_a_force_of_eV_per_Å": 0.08}}, {"species": "Nb3F15", "in_rev-vdW-DF2": {"spin": "singlet", "entropy_at_298_K_J_per_mol_K": 720, "wavenumbers_cm⁻¹_(imaginary_as_negative)": "8 10 18 62 63 74 85 96 97 121 125 128 129 142 142 160 184 184 195 195 211 211 221 230 232 233 261 262 263 282 292 292 307 422 498 498 656 660 661 685 686 691 702 703 712 713 714 724", "unsettled_with_a_force_of_eV_per_Å": 0.084}}]}, "notes_on_the_results": {"doubts": ["The splitting of Nb2F10 or Nb3F15 isn't counted as decomposition. In ωB97M-V, 25.3% of the formula units in 10 Pa are single NbF5 at 100 °C, and 100% at 400 °C. The total lacks their reactions with each other, and the oligomers' own channels."]}, "run_times": ["search over shapes, conformers and spins, with the learned potential OrbMol-v2, 4 runs (5 to 18 atoms): 17 to 244 s each on 4 vCPUs (AMD EPYC).", "rev-vdW-DF2 relaxations and vibrations in plane waves, in the DFT code, 2 runs (6 to 12 atoms): 502 to 944 s each on 8 vCPUs (AMD EPYC).", "single points in four functionals in plane waves, in the DFT code, 6 runs (1 to 12 atoms): 52 to 163 s each on 8 vCPUs (AMD EPYC).", "rev-vdW-DF2 relaxations and vibrations in plane waves, in the DFT code (18 atoms): 1,667 s on 16 vCPUs (AMD EPYC).", "single points in four functionals in plane waves, in the DFT code, 2 runs (18 atoms): 76 to 149 s each on 16 vCPUs (AMD EPYC).", "PBE0-D3(BJ) relaxations and vibrations, in the DFT code, 3 runs (1 to 6 atoms): 5 to 596 s each on 4 vCPUs (AMD EPYC).", "single points in four functionals, with PBE0's charges and bond orders, in the DFT code, 3 runs (1 to 6 atoms): 7 to 56 s each on 4 vCPUs (AMD EPYC).", "survey of the ways to fall apart, with the learned potential OrbMol-v2 (6 atoms): 20 s on 4 vCPUs (AMD EPYC).", "PBE0 single points without and with spin–orbit coupling, in the DFT code, 3 runs (2 to 6 atoms): 4 to 35 s each on 4 vCPUs (AMD EPYC).", "CCSD(T) in a triple-zeta basis, and MP2 in a quadruple-zeta one, in the DFT code, 2 runs (5 to 6 atoms): 39 to 117 s each on 8 vCPUs (AMD EPYC).", "PBE0-D3(BJ) relaxations and vibrations, in the DFT code (12 atoms): 788 s on 8 vCPUs (AMD EPYC).", "single points in four functionals, with PBE0's charges and bond orders, in the DFT code (12 atoms): 112 s on 8 vCPUs (AMD EPYC).", "PBE0 single points without and with spin–orbit coupling, in the DFT code (12 atoms): 16 s on 8 vCPUs (AMD EPYC).", "CCSD(T) in a triple-zeta basis, and MP2 in a quadruple-zeta one, in the DFT code, 2 runs (12 to 18 atoms): 27 to 87 s each on one H200.", "PBE0-D3(BJ) relaxations and vibrations, in the DFT code (18 atoms): 1,135 s on 16 vCPUs (AMD EPYC).", "single points in four functionals, with PBE0's charges and bond orders, in the DFT code (18 atoms): 113 s on 16 vCPUs (AMD EPYC).", "PBE0 single points without and with spin–orbit coupling, in the DFT code (18 atoms): 14 s on 16 vCPUs (AMD EPYC).", "CCSD(T) in a triple-zeta basis, and MP2 in a quadruple-zeta one, in the DFT code (1 atoms): 4 s on 4 vCPUs (AMD EPYC)."]}